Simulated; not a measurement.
{"formula": "CuAuBe4", "space_group": "F-43m", "property": "electric field gradients and quadrupole couplings", "method": {"name": "r²SCAN", "program": "dft", "known_error": "In our tests on 74 crystals, 83 quadrupole couplings of various elements lay typically 10% from the measured ones, and within 25% four times in five, though small ones can be far off."}, "notes": ["The gradients are for atoms at rest. Vzz is the tensor's principal value of largest size. A coupling is the size of eQVzz/h, for the isotope's tabulated quadrupole moment Q (Stone, IAEA, INDC(NDS)-0833, 2021).", "Spin–orbit coupling is left out, which can move the gradients at and beside Au. In our tests it moved some heavy elements' by next to nothing, and Bi's in Bi₂Se₃ by over half."], "values": {"sites": {"Cu": {"Vzz_1e21_V_per_m2": 0.0}, "Au": {"Vzz_1e21_V_per_m2": 0.0}, "Be": {"Vzz_1e21_V_per_m2": -0.37, "asymmetry": 0.0, "Vzz_axis": "along ⟨111⟩", "isotope": "9Be", "quadrupole_coupling_size_MHz": 0.479, "highest_NQR_line_MHz": 0.24}}}, "structure": {"cell": {"a": 6.174}, "sites": [["Cu", "4a", 0, 0, 0], ["Au", "4c", 0.25, 0.25, 0.25], ["Be", "16e", 0.6254, 0.6254, 0.6254]], "relaxed_in": "r²SCAN", "starting_structure": "a calculated one from the Alexandria database"}, "ground_state": {"method": "r²SCAN", "program": "dft", "energy_above_hull_meV_per_atom": 0, "magnetic_order": "none"}, "notes_on_the_results": {"notes": ["Among the atoms of Be, Vzz lies along 4 different directions."]}, "run_times": {"this_property": ["r²SCAN single point with electric field gradients, 2 runs (6 atoms): 16 s (15×15×15 k-mesh) and 26 s (19×19×19 k-mesh) on 4 vCPUs (Intel Xeon)."]}}